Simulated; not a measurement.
{"formula": "Pt9InAl2", "space_group": "P4/mmm", "property": "Bader charges", "method": {"name": "r²SCAN, with Bader's analysis of the density", "program": "our DFT code", "known_error": "In our tests on over 100 crystals, our DFT code's and VASP's mean charges of an element differed by 0.01 e in the median, and by about 0.3 e at most, in perchlorates, where our DFT code's match a calculation with all the electrons."}, "notes": ["Sites are numbered by element in the order of the structure's list, and are given only where an element's atoms differ by 0.05 e or more.", "A Bader charge is not an oxidation state: in a salt it's usually smaller, and in an alloy it also counts how the atoms share the space.", "Our own script averages the atoms' charges, and gives any maximum of the density on a bond between two like atoms of a non-metal or metalloid to those atoms.", "Electrons between the atoms, as in an electride, count as an atom's unless the density has a maximum there.", "The values leave out spin–orbit coupling."], "structure": {"cell": {"a": 3.931, "c": 11.81}, "sites": [["Pt", "1a", 0, 0, 0], ["Pt", "2e", 0, 0.5, 0.5], ["Pt", "2g", 0, 0, 0.3384], ["Pt", "4i", 0, 0.5, 0.1772], ["In", "1c", 0.5, 0.5, 0], ["Al", "2h", 0.5, 0.5, 0.3352]], "relaxed_in": "r²SCAN", "starting_structure": "a calculated one from the Alexandria database"}, "values": {"mean_charges_e": {"Pt": -0.61, "In": 1.12, "Al": 2.18}, "charges_of_unlike_sites_e": {"Pt1": -0.46, "Pt2": -0.71, "Pt3": -0.63, "Pt4": -0.58}, "mean_basin_volumes_Å3": {"Pt": 17.7, "In": 12.8, "Al": 5.1}}, "ground_state": {"method": "r²SCAN", "program": "our DFT code", "energy_above_hull_meV_per_atom": 13, "magnetic_order": "none"}, "run_times": {"this_property": ["Our DFT code, r²SCAN single point with Bader charges (12 atoms, 486 k-points): 31 s on 4 vCPUs (AMD EPYC)."]}}